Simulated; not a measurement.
{"formula": "Ni2IrPt2", "space_group": "R-3m", "property": "Mössbauer parameters", "of": {"nucleus": "193Ir"}, "method": {"name": "r²SCAN", "program": "dft", "known_error": "These runs use the DFT code's usual PAW data, as the ground state did."}, "notes": ["The hyperfine field rests on the calculated magnetic order, leaves out its orbital and dipolar parts, which can be as large, and isn't given as a value. It has hardly been tested at this nucleus, and may be several times off.", "Spin–orbit coupling is left out, which can move the gradients at and beside Ir and Pt. In our tests it moved some heavy elements' by next to nothing, and Bi's in Bi₂Se₃ by over half.", "The gradients are those of the magnetic state, whose order, uneven filling of the orbitals or slight distortion can give a site a gradient or an asymmetry that the structure's symmetry forbids.", "The remaining notes are on the crystal's structure and ground state.", "r²SCAN can give a metal moments that are too large, or that the real one lacks, and can choose the wrong order."], "values": {"sites": {"Ir": {"isomer_shift_mm_per_s": 0.54, "quadrupole_splitting_mm_per_s": 0.67, "Vzz_1e21_V_per_m2": 4.36, "asymmetry": 0, "Vzz_axis": "along c", "contact_hyperfine_field_T": null}}}, "structure": {"cell": {"a": 2.69, "c": 32.372}, "sites": [["Ni", "6c", 0, 0, 0.397], ["Ir", "3a", 0, 0, 0], ["Pt", "6c", 0, 0, 0.1291]], "relaxed_in": "r²SCAN", "starting_structure": "a calculated one from the Alexandria database"}, "ground_state": {"method": "r²SCAN", "program": "dft", "energy_above_hull_meV_per_atom": 104, "magnetic_order": "ferromagnetic"}, "notes_on_the_results": {"notes": ["The parameters are for atoms at rest. Velocities are for the γ ray of 73 keV. The splitting has the sign of eQVzz, for the ground level's tabulated quadrupole moment Q of +751 mb (Stone, IAEA, INDC(NDS)-0833, 2021).", "At Ir, a coarser mesh of k-points changes the quadrupole splitting by 0.05 mm/s.", "At Ir the calculation gives a contact hyperfine field of −22.8 T, counted as positive along the crystal's net spin moment.", "By Löwdin's projections in the DFT code, Ir's d orbitals hold 7.96 electrons, and dxy + dx²−y² − (dxz + dyz)/2 − dz² is −0.20, with z along the axis of Vzz. These counts move charge from anions to cations, so they compare only between sites with like neighbours, and to about 0.03 electron. A positive imbalance makes Vzz more positive, but uneven p orbitals, which aren't counted, often outweigh it.", "The isomer shift is against Ir metal, from the density at the nucleus by a straight line that is fitted to the measured shifts of 7 sites. So few sites make the known error itself unsure, and five of them are complex ions, which we calculated in salts of our own choice."]}, "run_times": {"this_property": ["r²SCAN single point with electric field gradients (5 atoms, 6,534 k-points, spin-polarised): 33 s on 16 vCPUs (AMD EPYC).", "r²SCAN single point with electric field gradients on a coarser k-mesh as a check (5 atoms, 3,125 k-points, spin-polarised): 93 s on 4 vCPUs (Intel Xeon).", "r²SCAN single point (5 atoms, 1,600 k-points, spin-polarised): 80 s on 4 vCPUs (Intel Xeon).", "Together these used 20 vCPU-minutes."]}}